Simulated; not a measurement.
{"material": "amorphous SiO₂/largely crystalline HfO₂ with an oxide layer of Gd, at 3.6×10¹⁴ cations/cm²", "family": "thinner and thicker dipole layers between amorphous silica and largely crystalline hafnia", "design": {"dopant": "Gd", "codopant": null, "share": 50, "cations": 4}, "added_cations_1e14_per_cm2": {"Gd": 3.63}, "method": "Learned potentials made this structure. NEP89 quenched the two films, and PET-MAD relaxed them, and then, with every mass set to 25 u, melted the middle of the stack at 5000 K, held it at 3200 K for 4.5 ps, cooled it to 1400 K in 9 ps and then to 100 K, and relaxed it. r²SCAN in VASP at 420 eV (PAW, Γ point, dipole correction) then relaxed it for up to 12 steps, towards 0.12 eV/Å. Atoms tagged 0 stayed where the potentials put them, and those tagged 2 moved as one body. A threshold shift is the vacuum step of a blank, which is the same stack with a layer of HfO₂, less this stack's. The learned potential is poor for open 4f shells, so it melted Y in place of Gd, and only the DFT relaxation tells the two apart. There Gd is trivalent, with its 4f electrons held in the core, so their levels are left out of the gap. Our DFT code has no PAW file of Eu, Gd or Yb with 4f in the core, so VASP calculated these cells. The undoped ones are our DFT code's. The blank's layer has as many cations as this one. What HSE06 adds to the blank is taken from a blank with eight. No cell was tested for whether bonds still join the silica to the hafnia.", "check_against_measurements": "At this dose the method failed its check. With La, Al and Y, mean shifts from the blank were 0.165 V off, where predicting no shift gives 0.166, though the three came out in the measured order. From the stack with no layer, which wasn't the check's zero, they were 0.05 V off. The measured values were interpolated or scaled from other doses, and the other elements and quantities are unchecked at this one. Measured with Gd alone, in other stacks: about −0.35 V from a cap of unknown dose, though +0.11 V without the gate's silicon overlayer (Caraveo-Frescas et al., Applied Physics Letters, 2012).", "limits": "There is no silicon channel, gate metal or fixed charge, and the layer was put at the interface by hand. The potentials have no explicit long-range electrostatics. PET-MAD's energies favour large dipoles more than r²SCAN's do, so it probably exaggerates differences between layers. The slab's free faces can set its gap. The melt's height is fixed by an assumed volume for each oxide, which the added thickness mostly repeats.", "note": "This is one small glass. Its step scatters from glass to glass by 0.6 to 1.2 V, depending on the layer, so only the mean of many is a prediction. A state's shares are of its weight inside VASP's PAW spheres, and another division would give other shares.", "zero_of_the_shifts": "The blank only adds HfO₂ to HfO₂, which should shift nothing, yet its vacuum step lies 0.21 ± 0.05 V from that of the stack with no layer, for an unknown cause. So the zero of these shifts is unsure by about that much, and those from the blank were mostly more negative than the measured ones.", "threshold_shift_of_all_cells_V": {"mean": -0.266, "standard_error": 0.08, "cells": 127, "mean_from_the_stack_with_no_layer": -0.051}, "r2SCAN": {"vacuum_step_hafnia_less_silica_eV": -1.039, "slab_gap_eV": 4.197, "highest_filled_state_shares": {"Si": 0.0, "O": 0.95, "Hf": 0.05, "Gd": 0.0}, "lowest_empty_state_shares": {"Si": 0.01, "O": 0.19, "Hf": 0.64, "Gd": 0.16}, "threshold_shift_V": -0.563, "largest_force_left_eV_per_angstrom": 0.143, "dopants": {"Gd": {"effective_coordination_number": 4.95, "oxygen_bond_angstrom": 2.261, "share_of_its_oxygens_on_Si": 0.56, "share_of_its_oxygens_on_Hf": 0.5}}, "Si_O_Si_bridges": 41, "oxygens_on_one_Si": 14, "O_O_bonds": 0}, "structure_from_the_learned_potentials": {"cell_angstrom": [10.5, 10.5, 28.0], "elements": "Si Si O O Si O O Si O Si Si Si O O O O Si Si O O O O Si O O O O O Si O Si O O O O O Si O Si O Si O O O O O O O O O Si O Si Si Si Si O Si O O O O O Si Si O O O O O O Si O O O O O O Hf O O O O O Hf O O Hf O Hf O O Hf O O O Hf Hf O Hf Hf O O Hf O O O O Hf Hf O Hf Hf Hf O O O O Hf O O O O O O O Hf O Hf Hf O O Hf O O O O Hf Hf Hf O Hf O O Gd O Gd Gd O O O O Gd O", "tags": "1001111011100101110100101010010110101001110001111110100011100001001110101122122121122222211111211212222112122221212111122211111121222121212111221111111111", "positions_angstrom": [[3.976, 3.5, 13.646], [10.06, 7.42, 6.335], [2.42, 7.739, 7.473], [3.462, 8.033, 9.79], [7.629, 2.306, 11.378], [0.708, 3.473, 9.569], [6.679, 9.484, 13.078], [6.4, 3.985, 6.881], [5.615, 10.001, 10.613], [0.303, 1.282, 12.919], [1.426, 1.246, 17.882], [7.18, 6.887, 6.028], [9.618, 8.591, 7.386], [9.924, 4.497, 18.417], [2.889, 2.609, 8.397], [0.639, 9.63, 9.879], [0.807, 4.032, 11.128], [7.727, 4.705, 9.621], [6.654, 5.325, 5.938], [10.141, 5.07, 11.62], [2.307, 5.9, 5.677], [6.117, 7.909, 5.298], [5.32, 4.02, 11.086], [0.992, 3.598, 6.871], [4.143, 4.137, 10.036], [8.722, 7.001, 5.469], [1.622, 8.712, 12.184], [6.251, 1.048, 8.445], [8.091, 9.01, 7.751], [4.882, 4.546, 12.6], [3.432, 8.661, 8.323], [2.437, 0.851, 10.631], [2.933, 4.464, 14.38], [0.709, 1.144, 8.318], [6.394, 5.101, 10.536], [4.889, 4.062, 7.45], [9.221, 6.363, 11.3], [2.571, 5.163, 8.152], [4.986, 8.916, 5.923], [10.096, 10.44, 12.174], [1.665, 0.214, 9.294], [9.944, 7.812, 11.191], [0.806, 8.001, 5.43], [0.138, 6.085, 7.095], [6.625, 2.439, 6.3], [1.837, 0.672, 13.231], [7.841, 0.926, 10.605], [8.17, 6.536, 12.471], [8.101, 2.13, 12.879], [6.002, 2.584, 11.251], [5.424, 9.312, 12.086], [2.778, 10.134, 8.316], [0.292, 9.147, 11.366], [1.266, 2.675, 8.206], [3.678, 4.028, 8.517], [6.469, 0.862, 6.82], [5.044, 7.731, 12.109], [3.063, 0.931, 12.118], [8.329, 3.443, 10.45], [7.447, 4.266, 8.08], [7.717, 10.283, 6.764], [4.834, 8.659, 7.529], [3.55, 8.438, 5.236], [6.796, 0.117, 9.702], [1.484, 5.181, 6.926], [7.299, 7.582, 7.514], [2.105, 4.923, 11.415], [7.755, 9.401, 9.248], [3.518, 2.434, 12.477], [5.354, 0.035, 5.895], [4.063, 10.22, 12.602], [2.321, 7.546, 5.858], [1.355, 10.218, 17.348], [8.702, 9.505, 16.682], [3.629, 4.444, 22.713], [6.074, 7.938, 22.76], [7.69, 0.965, 18.983], [6.394, 6.186, 20.948], [7.511, 0.939, 21.228], [7.629, 7.999, 19.075], [3.673, 6.183, 20.752], [2.293, 2.443, 17.089], [4.759, 4.578, 17.98], [8.928, 9.686, 20.752], [7.511, 4.438, 21.234], [8.882, 7.939, 22.709], [3.628, 0.939, 22.704], [2.262, 7.936, 21.23], [6.069, 0.934, 22.753], [0.898, 4.07, 17.175], [7.02, 0.722, 15.432], [0.005, 4.12, 15.533], [7.297, 9.704, 18.1], [10.494, 1.984, 17.981], [8.875, 0.941, 22.705], [10.064, 1.349, 14.336], [0.078, 8.755, 16.663], [10.176, 6.186, 22.337], [3.575, 10.134, 15.507], [2.262, 4.438, 21.234], [4.927, 9.684, 22.332], [6.393, 2.689, 20.946], [1.148, 9.687, 20.95], [6.395, 4.735, 16.47], [7.239, 4.666, 14.62], [6.073, 4.434, 22.764], [7.768, 3.169, 16.794], [8.921, 2.692, 20.752], [4.925, 6.185, 22.34], [2.259, 0.938, 21.233], [3.672, 2.694, 20.754], [8.691, 6.204, 18.589], [7.514, 7.936, 21.234], [3.799, 2.835, 18.64], [1.143, 6.186, 20.943], [2.988, 7.38, 13.782], [5.148, 5.859, 15.202], [5.396, 9.726, 17.451], [8.617, 2.814, 18.583], [8.88, 4.444, 22.71], [3.675, 9.684, 20.748], [1.142, 2.687, 20.943], [2.486, 1.126, 19.106], [7.472, 6.181, 17.042], [10.175, 7.175, 17.688], [7.538, 4.428, 19.156], [2.15, 9.154, 14.209], [5.077, 1.883, 17.541], [10.174, 9.686, 22.339], [3.404, 6.073, 18.608], [0.824, 7.934, 22.76], [0.818, 0.938, 22.762], [4.924, 2.687, 22.339], [4.23, 7.212, 17.114], [0.822, 4.434, 22.76], [2.384, 4.334, 19.126], [3.631, 7.937, 22.702], [3.444, 8.998, 17.405], [10.173, 2.687, 22.337], [5.159, 0.97, 15.826], [4.825, 2.638, 14.719], [3.238, 6.226, 15.38], [6.398, 9.685, 20.94], [8.921, 6.189, 20.752], [6.335, 6.239, 13.342], [2.623, 7.94, 18.982], [8.75, 3.181, 14.765], [2.96, 6.936, 11.508], [0.142, 9.08, 14.669], [0.532, 2.641, 12.074], [2.07, 8.105, 16.048], [2.177, 5.594, 16.992], [8.415, 10.251, 14.148], [8.641, 6.015, 9.795]]}, "structure_after_r2SCAN": {"cell_angstrom": [10.5, 10.5, 28.0], "elements": "Si Si O O Si O O Si O Si Si Si O O O O Si Si O O O O Si O O O O O Si O Si O O O O O Si O Si O Si O O O O O O O O O Si O Si Si Si Si O Si O O O O O Si Si O O O O O O Si O O O O O O Hf O O O O O Hf O O Hf O Hf O O Hf O O O Hf Hf O Hf Hf O O Hf O O O O Hf Hf O Hf Hf Hf O O O O Hf O O O O O O O Hf O Hf Hf O O Hf O O O O Hf Hf Hf O Hf O O Gd O Gd Gd O O O O Gd O", "tags": "1001111011100101110100101010010110101001110001111110100011100001001110101122122121122222211111211212222112122221212111122211111121222121212111221111111111", "positions_angstrom": [[3.92, 3.668, 13.572], [10.06, 7.42, 6.335], [2.42, 7.739, 7.473], [3.44, 8.051, 9.786], [7.629, 2.351, 11.354], [0.685, 3.498, 9.535], [6.58, 9.445, 13.14], [6.4, 3.985, 6.881], [5.618, 10.09, 10.64], [0.244, 1.383, 12.891], [1.289, 1.561, 17.717], [7.18, 6.887, 6.028], [9.618, 8.591, 7.386], [9.775, 4.801, 18.304], [2.889, 2.609, 8.397], [0.628, 9.657, 9.863], [0.797, 4.076, 11.082], [7.74, 4.754, 9.6], [6.654, 5.325, 5.938], [10.188, 5.178, 11.557], [2.307, 5.9, 5.677], [6.117, 7.909, 5.298], [5.337, 4.107, 11.067], [0.992, 3.598, 6.871], [4.159, 4.143, 10.02], [8.722, 7.001, 5.469], [1.576, 8.813, 12.177], [6.251, 1.048, 8.445], [8.091, 9.01, 7.751], [4.87, 4.676, 12.548], [3.432, 8.661, 8.323], [2.421, 0.911, 10.602], [2.899, 4.698, 14.268], [0.709, 1.144, 8.318], [6.396, 5.171, 10.468], [4.889, 4.062, 7.45], [9.218, 6.43, 11.252], [2.571, 5.163, 8.152], [4.986, 8.916, 5.923], [10.056, 10.541, 12.131], [1.667, 0.227, 9.286], [9.897, 7.899, 11.184], [0.806, 8.001, 5.43], [0.138, 6.085, 7.095], [6.625, 2.439, 6.3], [1.791, 0.786, 13.185], [7.853, 0.98, 10.564], [8.152, 6.548, 12.411], [8.076, 2.131, 12.857], [6.013, 2.668, 11.266], [5.354, 9.378, 12.083], [2.778, 10.134, 8.316], [0.247, 9.232, 11.358], [1.266, 2.675, 8.206], [3.678, 4.028, 8.517], [6.469, 0.862, 6.82], [4.971, 7.809, 12.011], [3.028, 1.043, 12.088], [8.341, 3.51, 10.464], [7.447, 4.266, 8.08], [7.717, 10.283, 6.764], [4.834, 8.659, 7.529], [3.55, 8.438, 5.236], [6.803, 0.141, 9.703], [1.484, 5.181, 6.926], [7.299, 7.582, 7.514], [2.133, 4.896, 11.376], [7.73, 9.401, 9.246], [3.476, 2.546, 12.441], [5.354, 0.035, 5.895], [4.015, 10.318, 12.586], [2.321, 7.546, 5.858], [1.242, 10.536, 17.185], [8.67, 9.758, 16.584], [3.457, 4.779, 22.556], [5.903, 8.274, 22.604], [7.578, 1.278, 18.861], [6.222, 6.522, 20.791], [7.339, 1.274, 21.071], [7.495, 8.305, 18.928], [3.502, 6.518, 20.595], [2.151, 2.77, 16.946], [4.597, 4.871, 17.873], [8.756, 10.021, 20.594], [7.34, 4.773, 21.077], [8.71, 8.274, 22.552], [3.456, 1.274, 22.546], [2.091, 8.271, 21.073], [5.898, 1.269, 22.596], [0.748, 4.378, 17.066], [6.977, 0.966, 15.4], [-0.164, 4.376, 15.443], [7.248, 10.018, 17.975], [10.355, 2.299, 17.849], [8.704, 1.276, 22.548], [10.047, 1.462, 14.325], [0.044, 8.989, 16.566], [10.004, 6.521, 22.18], [3.526, 10.367, 15.437], [2.091, 4.773, 21.078], [4.756, 10.02, 22.175], [6.221, 3.024, 20.789], [0.976, 10.022, 20.793], [6.311, 4.975, 16.461], [7.1, 4.797, 14.596], [5.902, 4.769, 22.607], [7.597, 3.379, 16.758], [8.75, 3.027, 20.595], [4.753, 6.52, 22.183], [2.088, 1.274, 21.076], [3.501, 3.03, 20.597], [8.568, 6.523, 18.448], [7.342, 8.271, 21.077], [3.633, 3.145, 18.501], [0.972, 6.521, 20.786], [3.017, 7.602, 13.758], [5.075, 6.056, 15.205], [5.344, 10.011, 17.35], [8.509, 3.126, 18.493], [8.708, 4.779, 22.553], [3.504, 10.019, 20.591], [0.971, 3.022, 20.786], [2.303, 1.466, 18.978], [7.417, 6.465, 16.864], [10.098, 7.436, 17.604], [7.385, 4.763, 18.999], [2.119, 9.338, 14.157], [4.909, 2.146, 17.464], [10.003, 10.021, 22.182], [3.248, 6.375, 18.485], [0.653, 8.27, 22.603], [0.647, 1.274, 22.605], [4.753, 3.022, 22.182], [4.148, 7.491, 17.045], [0.651, 4.77, 22.603], [2.219, 4.65, 18.992], [3.46, 8.272, 22.545], [3.385, 9.272, 17.313], [10.002, 3.022, 22.18], [5.101, 1.184, 15.786], [4.744, 2.815, 14.666], [3.188, 6.424, 15.312], [6.227, 10.02, 20.783], [8.75, 6.524, 20.595], [6.308, 6.483, 13.356], [2.476, 8.246, 18.842], [8.601, 3.27, 14.763], [2.896, 6.968, 11.516], [0.086, 9.208, 14.587], [0.47, 2.718, 12.026], [2.02, 8.367, 15.991], [2.043, 5.877, 16.862], [8.361, 10.367, 14.142], [8.661, 6.064, 9.742]]}, "run_times": ["melt and quench of 2 cells with the learned potential PET-MAD, 64 runs (154 atoms): 1,945 to 4,539 s each on 4 vCPUs (AMD EPYC, Intel Xeon).", "r²SCAN relaxation in VASP, 128 runs (154 atoms): 628 to 22,147 s each on 16 vCPUs (AMD EPYC, Intel Xeon).", "HSE06 single point in VASP, 4 runs (154 atoms): 990 to 1,889 s each on 16 vCPUs (AMD EPYC)."]}